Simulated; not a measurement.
{"formula": "Cs6H4S", "space_group": "Cmcm", "property": "effective masses", "method": {"name": "r²SCAN+rVV10 without spin–orbit coupling or phonons, as the bare bands' conductivity masses, averaged over each edge's carriers at 300 K", "program": "The DFT code and BoltzTraP2 26.3.1", "known_error": "We have no test on bands as narrow as its holes', whose masses depend strongly on the functional, and whose real carriers often hop as small polarons, while in our tests the electrons' masses of 12 semiconductors were 8% off HSE06's."}, "notes": ["A carrier's mass is the harmonic mean over directions.", "The distance to the next band is the least at one k-point, among the states within 0.1 eV of the edge.", "A density-of-states mass gives the effective density of states at 300 K, and can lie under the conductivity mass where a band isn't parabolic.", "Coordinates of k are in the reciprocal axes of the conventional cell.", "The remaining notes are on the crystal's structure and ground state.", "The gap in r²SCAN+rVV10 is typically 20 to 30% too narrow, by our tests."], "values": {"electron_mass_mₑ": 1.0, "electron_masses_by_direction_mₑ": {"along c": 0.78, "along a": 0.82, "along b": 2.6}, "electron_density_of_states_mass_mₑ": 1.4, "effective_density_of_conduction_states_at_300_K_per_cm3": 4e+19, "conduction_bottom_at": "zone-boundary point k = (0, 1, 0)", "distance_to_the_next_conduction_band_eV": 0.0, "hole_mass_mₑ": 9.3, "hole_masses_by_direction_mₑ": {"along a": 4.3, "along c": 19, "along b": 26}, "hole_density_of_states_mass_mₑ": 8.2, "effective_density_of_valence_states_at_300_K_per_cm3": 5.9e+20, "valence_top_at": "zone-boundary point k = (0, 1, 0)", "distance_to_the_next_valence_band_eV": 0.0}, "structure": {"cell": {"a": 4.624, "b": 14.401, "c": 22.215}, "sites": [["Cs", "4a", 0, 0, 0], ["Cs", "4c", 0, 0.1723, 0.25], ["Cs", "8f", 0, 0.2674, 0.5897], ["Cs", "8f", 0, 0.4512, 0.1606], ["H", "8f", 0, 0.0945, 0.1239], ["H", "8f", 0, 0.361, 0.0386], ["S", "4c", 0, 0.8384, 0.25]], "relaxed_in": "r²SCAN+rVV10", "starting_structure": "a calculated one from the Alexandria database"}, "ground_state": {"method": "r²SCAN+rVV10", "program": "dft", "energy_above_hull_meV_per_atom": 24, "magnetic_order": "none"}, "run_times": {"this_property": ["r²SCAN+rVV10 single point with band energies, 6 runs (22 atoms, 15 k-points): from 9 s (bands at 28 k-points) to 94 s (bands at 320 k-points) on 16 vCPUs, summing to 3.6 min.", "r²SCAN+rVV10 single point with band energies (22 atoms, 15 k-points, bands at 1 k-point): 16 s on 4 vCPUs (Intel Xeon).", "BoltzTraP2, band interpolation and Boltzmann transport (22 atoms, 12 bands, 519 irreducible k-points): 16 s on 4 vCPUs (AMD EPYC).", "Together these used 61 vCPU-minutes."]}}